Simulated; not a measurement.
{"material": "amorphous Si₆₄Al₃₆ oxynitride with 8% N", "family": "silicate glasses and oxynitrides", "design": {"base": "Si", "second": "Al", "second_percent": 36, "third": null, "third_percent": 0, "fourth": null, "fourth_percent": 0, "nitrogen": 8}, "nominal_atomic_percent": {"Al": 13.09, "N": 5.09, "O": 58.55, "Si": 23.27}, "method": "One cell of this glass, which learned potentials quenched from the melt and DFT then relaxed. One cell's values scatter about the glass's. Springs kept the hot anions from pairing. So fast a quench leaves more disorder than a real glass has, and the composition may really crystallise or unmix. VASP then calculated the cells in r²SCAN+rVV10 at one k-point, without spin. A cell counts as relaxed if no force is over 0.15 eV/Å. A learned potential proposes how the ions follow a strain or a field, and directions in which it slides are pinned. That can leave one cell's modulus a fifth too high. The moduli are Voigt's averages, an upper bound. Neighbours are counted within 1.32 times the cation's usual distance to its three nearest anions, and their means are over the cations. The mean bond length averages each kind of bond's median. The formation energy is from the elements' crystals and molecules, whose runs had their own cutoff and k-meshes, with no correction. The electrons' responses are plain r²SCAN's. The spectrum is of independent electrons on a finer mesh, with the empty bands raised by HSE06's shift. Tauc's line is fitted where α is 30,000 to 200,000 per cm, and no gap is given where it ends well below the cells' lowest transitions. The index is at 633 nm, from ε∞ in a finite field, with that spectrum's dispersion.", "check_against_measurements": {"summary": "Against measurements on dense films and bulk glasses of oxides and oxynitrides, this method's mean error, and its root-mean-square error in a change, were: density 1% low and 5% (45 cases); Young's modulus 18% low and 21% (29 cases); index 1% high and 3% (34 cases); dielectric constant κ 3% low and 37% (76 cases); Tauc gap 13% low and 23% (31 cases, and 1 with no value). Over amorphous materials of all sorts, they were 1% high and 2% for 50 bond lengths, and 1% high and 13% for 53 coordination numbers. No formation energy or thermal conductivity was compared.", "properties": {"density": {"bar": "met", "least_change_taken_as_resolved": "12%"}, "Young's modulus": {"bar": "missed, with an error in a change of 21% (23% among films), against a bar of 11% and 64% for predicting no change", "least_change_taken_as_resolved": "26%"}, "refractive index": {"bar": "missed, with an error in a change of 4.1% among films, against a bar of 3.5% and 19% for predicting no change", "least_change_taken_as_resolved": "7%"}, "dielectric constant κ": {"bar": "missed, with an error in a change of 37% (45% among films), against a bar of 15% and 90% for predicting no change", "least_change_taken_as_resolved": "57%"}, "Tauc gap": {"bar": "missed, with an error in a change of 23%, against a bar of 9% and 39% for predicting no change", "least_change_taken_as_resolved": "26%"}, "mean bond length": {"bar": "missed, with an error in a change of 2.7% among films, against a bar of 2% and 22% for predicting no change", "least_change_taken_as_resolved": "4%"}, "mean coordination number": {"bar": "missed, with an error in a change of 13% (15% among films), against a bar of 10% and 69% for predicting no change", "least_change_taken_as_resolved": "17%"}}}, "atoms_in_the_cell": {"Al": 13, "N": 5, "O": 58, "Si": 23}, "density_g_per_cm3": 2.723, "youngs_modulus_gpa": 110.582, "mean_coordination": 4.167, "mean_bond_length_angstrom": 1.706, "formation_energy_ev_per_atom": -2.858, "static_dielectric_constant": 5.79, "refractive_index": 1.606, "tauc_gap_ev": 6.406, "bulk_modulus_gpa": 69.222, "shear_modulus_gpa": 44.815, "electronic_dielectric_constant": 2.544, "hse06_gap_between_levels_at_gamma_ev": 5.4, "failures": [], "structure_from_the_learned_potential": {"cubic_cell_side_angstrom": 10.704, "positions_angstrom": {"Al": [[3.859, 5.522, 0.028], [5.642, 5.738, 8.285], [4.572, 3.758, 2.439], [2.603, 8.356, 6.346], [2.049, 0.976, 9.35], [8.365, 5.317, 3.058], [8.893, 3.601, 4.97], [3.333, 9.598, 3.691], [1.972, 0.151, 1.554], [7.702, 9.292, 6.542], [8.834, 7.371, 1.76], [1.918, 3.359, 0.626], [0.083, 2.564, 2.535]], "N": [[1.161, 2.703, 4.07], [6.683, 9.86, 7.94], [9.599, 1.126, 2.341], [7.86, 1.681, 8.496], [8.886, 3.481, 3.052]], "O": [[0.771, 8.968, 6.998], [2.065, 6.559, 7.446], [7.534, 4.11, 9.969], [2.353, 5.476, 9.889], [3.518, 6.614, 5.646], [10.439, 2.28, 7.688], [7.695, 5.893, 1.378], [3.03, 1.231, 8.032], [8.058, 7.303, 3.436], [0.92, 10.383, 9.188], [3.481, 4.077, 1.016], [7.528, 9.646, 4.824], [10.333, 4.318, 5.613], [5.539, 5.427, 10.095], [1.749, 6.838, 1.876], [8.452, 2.227, 5.89], [1.34, 5.382, 3.949], [4.418, 2.126, 2.886], [2.244, 4.237, 6.104], [0.739, 4.287, 1.595], [4.758, 9.417, 9.887], [4.04, 7.589, 3.312], [6.918, 1.393, 3.126], [4.088, 7.027, 0.786], [1.385, 1.891, 1.405], [7.719, 2.065, 0.726], [4.199, 4.943, 7.716], [8.027, 7.565, 6.352], [0.722, 0.485, 5.459], [5.306, 7.438, 8.236], [2.237, 0.337, 3.314], [7.119, 8.269, 9.979], [3.096, 0.563, 0.065], [0.517, 9.98, 1.214], [3.201, 1.272, 5.482], [6.901, 5.349, 7.187], [8.796, 10.245, 0.131], [0.27, 4.895, 8.605], [7.93, 5.136, 4.827], [6.061, 4.074, 1.614], [9.303, 10.598, 6.734], [1.528, 2.748, 9.627], [9.432, 8.918, 8.653], [2.224, 8.83, 4.768], [8.974, 9.173, 2.413], [5.525, 1.141, 9.608], [4.368, 4.98, 3.668], [5.938, 6.712, 5.017], [0.877, 7.626, 9.298], [5.376, 0.204, 1.352], [9.414, 7.698, 0.21], [2.973, 9.249, 1.897], [9.749, 2.95, 10.041], [3.65, 9.656, 6.895], [9.959, 6.163, 2.521], [9.994, 8.905, 4.789], [5.369, 1.17, 6.963], [4.879, 10.373, 3.832]], "Si": [[8.169, 2.038, 2.323], [3.827, 0.586, 6.818], [1.316, 6.134, 8.88], [7.236, 6.237, 5.896], [5.907, 8.724, 8.958], [0.346, 9.014, 8.641], [8.551, 8.77, 3.991], [5.398, 0.844, 2.874], [4.532, 6.41, 4.33], [3.158, 7.65, 1.889], [4.715, 0.152, 10.614], [3.084, 5.438, 6.727], [8.64, 8.808, 10.074], [8.156, 2.601, 9.976], [1.866, 1.277, 4.587], [10.619, 9.905, 5.872], [1.073, 4.124, 4.966], [9.031, 1.556, 7.206], [9.718, 10.398, 1.494], [0.804, 5.685, 2.47], [6.751, 4.894, 0.444], [0.13, 3.291, 8.903], [6.346, 0.815, 8.223]]}}, "structure_relaxed_by_dft": {"cubic_cell_side_angstrom": 10.675, "positions_angstrom": {"Al": [[3.854, 5.501, 0.029], [5.634, 5.712, 8.265], [4.559, 3.747, 2.437], [2.593, 8.32, 6.331], [2.037, 0.984, 9.327], [8.337, 5.317, 3.053], [8.864, 3.584, 4.951], [3.303, 9.567, 3.689], [1.958, 0.149, 1.542], [7.707, 9.273, 6.535], [8.803, 7.351, 1.746], [1.912, 3.349, 0.624], [0.071, 2.568, 2.518]], "N": [[1.162, 2.716, 4.047], [6.671, 9.83, 7.924], [9.569, 1.117, 2.337], [7.852, 1.671, 8.471], [8.867, 3.481, 3.037]], "O": [[0.779, 8.944, 6.985], [2.068, 6.555, 7.441], [7.532, 4.097, 9.942], [2.344, 5.469, 9.875], [3.504, 6.602, 5.638], [10.429, 2.273, 7.661], [7.672, 5.882, 1.371], [3.027, 1.202, 8.012], [8.027, 7.27, 3.427], [0.879, 10.389, 9.164], [3.473, 4.061, 1.019], [7.506, 9.628, 4.819], [10.292, 4.314, 5.604], [5.527, 5.398, 10.066], [1.758, 6.827, 1.859], [8.437, 2.203, 5.861], [1.336, 5.394, 3.95], [4.394, 2.118, 2.889], [2.223, 4.229, 6.103], [0.743, 4.28, 1.597], [4.735, 9.391, 9.859], [4.022, 7.591, 3.32], [6.894, 1.395, 3.133], [4.115, 6.998, 0.797], [1.365, 1.881, 1.386], [7.694, 2.05, 0.726], [4.196, 4.91, 7.698], [8.033, 7.547, 6.334], [0.714, 0.501, 5.438], [5.274, 7.406, 8.202], [2.223, 0.336, 3.298], [7.085, 8.217, 9.948], [3.085, 0.567, 0.066], [0.511, 9.934, 1.206], [3.194, 1.279, 5.464], [6.912, 5.329, 7.19], [8.76, 10.212, 0.115], [0.252, 4.899, 8.589], [7.9, 5.116, 4.814], [6.051, 4.054, 1.616], [9.29, 10.559, 6.711], [1.54, 2.758, 9.595], [9.392, 8.877, 8.61], [2.175, 8.81, 4.761], [8.932, 9.143, 2.398], [5.511, 1.147, 9.587], [4.36, 4.98, 3.654], [5.924, 6.704, 5.028], [0.883, 7.632, 9.292], [5.366, 0.197, 1.357], [9.395, 7.668, 0.197], [2.97, 9.235, 1.882], [9.741, 2.925, 10.025], [3.663, 9.616, 6.851], [9.934, 6.155, 2.511], [9.973, 8.872, 4.761], [5.365, 1.175, 6.936], [4.855, 10.334, 3.836]], "Si": [[8.147, 2.035, 2.324], [3.829, 0.579, 6.788], [1.305, 6.136, 8.87], [7.231, 6.217, 5.892], [5.88, 8.694, 8.925], [0.335, 9.005, 8.62], [8.519, 8.741, 3.981], [5.378, 0.837, 2.88], [4.523, 6.405, 4.329], [3.168, 7.638, 1.877], [4.701, 0.154, 10.591], [3.076, 5.423, 6.72], [8.603, 8.769, 10.034], [8.145, 2.582, 9.951], [1.862, 1.289, 4.566], [10.617, 9.868, 5.841], [1.062, 4.126, 4.956], [9.023, 1.542, 7.181], [9.684, 10.366, 1.481], [0.806, 5.684, 2.464], [6.738, 4.876, 0.441], [0.135, 3.29, 8.877], [6.333, 0.812, 8.201]]}}, "run_times": ["melt and quench on the learned potential PET-MAD-S 1.6 (with VASP's single points, to correct its pressure), 6 runs (99 atoms): 6,602 to 10,008 s each on 4 vCPUs (AMD EPYC).", "r²SCAN+rVV10 relaxation in VASP, 6 runs (99 atoms): 216 to 898 s each on 16 vCPUs (AMD EPYC, Intel Xeon).", "r²SCAN response to a field in VASP, 4 runs (99 atoms): 564 to 1,256 s each on 16 vCPUs (AMD EPYC, Intel Xeon).", "r²SCAN+rVV10 force constants in VASP, 4 runs (99 atoms): 355 to 768 s each on 16 vCPUs (AMD EPYC, Intel Xeon).", "r²SCAN+rVV10 elastic constants in VASP, 5 runs (99 atoms): 585 to 1,316 s each on 16 vCPUs (AMD EPYC, Intel Xeon).", "HSE06 levels in VASP, 4 runs (99 atoms): 80 to 131 s each on 16 vCPUs (AMD EPYC, Intel Xeon).", "r²SCAN optical spectrum in VASP, 4 runs (99 atoms): 313 to 477 s each on 16 vCPUs (Intel Xeon).", "r²SCAN+rVV10 elastic constants in VASP, with no result: 603 s on 16 vCPUs (Intel Xeon)."]}